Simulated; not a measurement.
{"formula": "CaAu2In3", "space_group": "Pmc2_1", "property": "electric field gradients and quadrupole couplings", "method": {"name": "r²SCAN", "program": "dft", "known_error": "These runs use's own PAW data, which differ from the ground state's."}, "notes": ["The gradients are for atoms at rest. Vzz is the tensor's principal value of largest size. A coupling is the size of eQVzz/h, for the isotope's tabulated quadrupole moment Q (Stone, IAEA, INDC(NDS)-0833, 2021). A site's number counts its element's sites in the structure's order.", "Spin–orbit coupling is left out, which can move the gradients at and beside Au and In. In our tests it moved some heavy elements' by next to nothing, and Bi's in Bi₂Se₃ by over half."], "caution": "Some of these results are doubtful; see the notes after them.", "values": {"sites": {"Ca": {"Vzz_1e21_V_per_m2": 1.2, "asymmetry": 0.12, "isotope": "43Ca", "quadrupole_coupling_size_MHz": 1.18, "highest_NQR_line_MHz": 0.253}, "Au1": {"Vzz_1e21_V_per_m2": 16.8, "asymmetry": 0.56, "Vzz_axis": "at 75° to its shortest bond (to In)", "isotope": "197Au", "quadrupole_coupling_size_MHz": 222, "highest_NQR_line_MHz": 116}, "Au2": {"Vzz_1e21_V_per_m2": -11.1, "asymmetry": 0.11, "Vzz_axis": "towards a neighbouring In", "isotope": "197Au", "quadrupole_coupling_size_MHz": 147, "highest_NQR_line_MHz": 73.8}, "In1": {"Vzz_1e21_V_per_m2": -7.97, "asymmetry": 0.34, "isotope": "115In", "quadrupole_coupling_size_MHz": 149, "highest_NQR_line_MHz": 24.6}, "In2": {"Vzz_1e21_V_per_m2": -3.7, "asymmetry": 0.44, "isotope": "115In", "quadrupole_coupling_size_MHz": 69.0, "highest_NQR_line_MHz": 11.3}, "In3": {"Vzz_1e21_V_per_m2": -4.55, "asymmetry": 0.28, "isotope": "115In", "quadrupole_coupling_size_MHz": 84.9, "highest_NQR_line_MHz": 14.1}}}, "structure": {"cell": {"a": 4.345, "b": 8.368, "c": 7.605}, "sites": [["Ca", "2a", 0, 0.0855, 0], ["Au", "2a", 0, 0.388, 0.2296], ["Au", "2b", 0.5, 0.1228, 0.7113], ["In", "2a", 0, 0.3098, 0.6004], ["In", "2b", 0.5, 0.1922, 0.3307], ["In", "2b", 0.5, 0.4102, 0.9403]], "relaxed_in": "r²SCAN", "starting_structure": "a calculated one from the Alexandria database"}, "ground_state": {"method": "r²SCAN", "program": "dft", "energy_above_hull_meV_per_atom": 32, "magnetic_order": "none"}, "notes_on_the_results": {"notes": ["At Au2, a coarser mesh of k-points changes the gradient by 6%.", "By Löwdin's projections in the DFT code, Au1's d orbitals hold 9.62 electrons, and dxy + dx²−y² − (dxz + dyz)/2 − dz² is −0.03, with z along the axis of Vzz; Au2's d orbitals hold 9.65 electrons, and dxy + dx²−y² − (dxz + dyz)/2 − dz² is 0.00, with z along the axis of Vzz. These counts move charge from anions to cations, so they compare only between sites with like neighbours, and to about 0.03 electron. A positive imbalance makes Vzz more positive, but uneven p orbitals, which aren't counted, often outweigh it.", "The gradient at Au1 and Au2 is less sure than the known error says. Those of linear gold(I) were 11 to 38% too small, and those of square-planar gold(III) up to 1.9 mm/s off, most of all where the measured one is near zero.", "At Ca, In1, In2 and In3, a coarser mesh of k-points may change the gradient by up to a quarter, or by 0.04 × 10²¹ V/m² where it is small."]}, "run_times": {"this_property": ["r²SCAN single point with electric field gradients (12 atoms, 720 k-points): 1.8 min on 4 vCPUs (Intel Xeon).", "r²SCAN single point with electric field gradients on a coarser k-mesh as a check (12 atoms, 320 k-points): 73 s on 4 vCPUs (Intel Xeon).", "r²SCAN single point (12 atoms, 320 k-points): 26 s on 16 vCPUs (AMD EPYC).", "Together these used 19 vCPU-minutes."]}}